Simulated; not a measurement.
{"material": "bilayer SrSbSe₂F", "family": "bilayers of layered halides, oxides and other crystals", "design": {"layer": "SrSbSe2F"}, "method": "The DFT code. r²SCAN+rVV10 with PAW at 500 eV (700 eV for the lattice) and 0.1 eV of Gaussian smearing, on two layers in about 14 Å or more of vacuum. The lattice and atoms are relaxed, and again with the layers pressed up to 1.2 Å closer, and the lower minimum is kept. Then one layer is moved in steps of 0.1 to 0.25 Å, and the planes of atoms are nudged. Band gaps are found on a k-mesh, where any spin–orbit shift is r²SCAN's, and any shift to HSE06 is interpolated from a mesh that may be coarser.", "check_against_measurements": {"summary": "The gap was compared with those of 43 bulk crystals (Crystallography Open Database), 36 of them with halogens outermost. On the 40 that gave a value it was 0.02 Å too wide on average, and 0.11 Å off in a change between two of them, against 1.0 Å for predicting none. Only three had gaps under 2 Å, which came out about 0.16 Å too narrow, and without them the error is 0.09 Å against 0.46. All but one had at most 8 atoms in a layer's cell, as only half of the list does. The comparison leaves out hydroxides, which are unchecked, and five layers with pnictogens outermost that had been compared earlier, one of which was 1.1 Å wider than its bulk crystal. The stiffnesses were compared with 13 crystals' each, nearly all from a bulk crystal's elastic constants or vibrations, which needn't be a bilayer's. A change in the shear stiffness was off by a factor of 2.3, against 2.7 for predicting none, and one in the normal stiffness by a factor of 2.6, which is no better than predicting none. Without that same pnictogen the factors are 1.5 and 1.9. The work of separation is unchecked.", "properties": {"gap between the layers": {"bar": "met", "least_change_taken_as_resolved": "0.35 Å"}}, "failed": {"normal stiffness": "an error in a change of 0.96 in the logarithm, against a bar of 0.25 and 0.88 for predicting no change"}}, "no_result": "The stack is not at a minimum: its energy falls as some of its planes move.", "run_times": ["r²SCAN+rVV10 relaxation of the lattice in the DFT code, 2 runs (20 atoms): 307 to 389 s each on 16 vCPUs (AMD EPYC, Intel Xeon).", "r²SCAN+rVV10 relaxation, 3 runs (10 to 20 atoms): 19 to 40 s each on 16 vCPUs (AMD EPYC).", "r²SCAN+rVV10 single points, 15 runs (20 atoms): 69 to 1,247 s each on 16 vCPUs (AMD EPYC, Intel Xeon)."]}